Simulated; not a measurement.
{"formula": "Li6O(PO4)Br", "space_group": "F-43m", "property": "electronic permittivity and Born charges", "method": {"name": "HSE06 perturbation theory, with the ions held, on the structure from r²SCAN", "program": "dft", "known_error": "In our tests of HSE06 on 19 crystals without moments, the electronic permittivity was typically 2% from the measured one, and at worst 35% too low."}, "notes": ["The indices and the reflectance, at normal incidence, hold well below the gap and above the vibrations, and the polarisability is by Clausius and Mossotti's relation.", "Tensors have x along a and y in the plane of a and b, and a Born tensor is that of the atom at its site's listed position, with a row for each direction of the field. An element's sites are numbered in the structure's order.", "The structure's stability wasn't tested in HSE06.", "The remaining notes are on the crystal's structure and ground state.", "The gap in r²SCAN is typically 20 to 30% too narrow, by our tests."], "structure": {"cell": {"a": 8.271}, "sites": [["Li", "24f", 0.2329, 0, 0], ["P", "4c", 0.25, 0.25, 0.25], ["O", "4a", 0, 0, 0], ["O", "16e", 0.3579, 0.3579, 0.3579], ["Br", "4d", 0.75, 0.75, 0.75]], "relaxed_in": "r²SCAN", "starting_structure": "a calculated one from the Materials Project"}, "values": {"electronic_permittivity": 2.7, "refractive_index": 1.64, "principal_refractive_indices": [1.643, 1.643, 1.643], "birefringence": 0.0, "reflectance_below_the_gap": 0.059, "electronic_polarisability_Å3_per_formula_unit": 12.2, "electronic_permittivity_tensor": [[2.7, 0, 0], [0, 2.7, 0], [0, 0, 2.7]], "born_charges_e": [{"site": "Li", "mean": 1.07, "tensor": [[0.87, 0, 0], [0, 1.17, -0.08], [0, -0.08, 1.17]]}, {"site": "P", "mean": 3.16}, {"site": "O1", "mean": -1.89}, {"site": "O2", "mean": -1.65, "tensor": [[-1.65, -0.22, -0.22], [-0.22, -1.65, -0.22], [-0.22, -0.22, -1.65]]}, {"site": "Br", "mean": -1.07}]}, "ground_state": {"method": "r²SCAN", "program": "dft", "energy_above_hull_meV_per_atom": 0, "magnetic_order": "none"}, "run_times": {"this_property": ["HSE06 single point (13 atoms, 16 k-points): 6 s on 16 vCPUs (AMD EPYC).", "HSE06 DFPT permittivity and Born charges with their ground state (13 atoms, 16 k-points, further k-points of its own for the field's response): 18 s on 16 vCPUs (AMD EPYC).", "Together these used 6.4 vCPU-minutes."]}}